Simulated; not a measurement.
{"formula": "SrLaAsSe", "space_group": "R3m", "property": "point defect", "of": {"defect": "La vacancy"}, "method": {"name": "HSE06 supercell at one k-point, with the atoms held where r²SCAN+rVV10 left them after a search in PBEsol, and corrected for its size", "program": "VASP 6.6.1, with our DFT code for the band gap and the permittivities, and pydefect 0.10.1 for the correction"}, "notes": ["Charges from +3 to −3 were calculated, in a supercell of 48 atoms whose images lie 11.7 Å apart. There, at one mean-value k-point, away from Γ, VASP relaxed 31 defect structures with PBEsol, and then, with r²SCAN+rVV10, the best at each charge that the defect held. A relaxation stops, often at its first step in the second functional, once it is predicted to gain under 4 meV more in the first or 8 meV in the second, and that gain is counted. One that runs out of steps may have up to 50 meV left. The size correction (after Kumagai and Oba) uses a static permittivity of 14.8 to 19.6 by axis.", "The remaining notes are on the crystal's structure and ground state.", "The gap in r²SCAN+rVV10 is typically 20 to 30% too narrow, by our tests."], "caution": "Some of these results are doubtful; see the notes after them.", "values": {"host_band_gap_eV": 1.36, "stable_charges": [3, 2, 1, -3], "further_charges_may_be_stable": true, "transition_levels": [{"charges": "+3/+2", "above_valence_band_eV": 0.3, "below_conduction_band_eV": 1.07}, {"charges": "+2/+1", "above_valence_band_eV": 0.66, "below_conduction_band_eV": 0.71}, {"charges": "+1/-3", "above_valence_band_eV": 0.95, "below_conduction_band_eV": 0.41}]}, "structure": {"cell": {"a": 4.402, "c": 21.583}, "sites": [["Sr", "3a", 0, 0, 0], ["La", "3a", 0, 0, 0.4933], ["As", "3a", 0, 0, 0.753], ["Se", "3a", 0, 0, 0.2456]], "relaxed_in": "r²SCAN+rVV10", "starting_structure": "a calculated one from the Alexandria database"}, "ground_state": {"method": "r²SCAN+rVV10", "program": "our DFT code", "energy_above_hull_meV_per_atom": 65, "magnetic_order": "none"}, "notes_on_the_results": {"notes": ["VASP then ran HSE06 on seven of the defect's structures and on the perfect cell, with the atoms held. Those are the states that were stable in r²SCAN or might become so, and the hybrid hasn't tested any other charge. The valence-band top is the perfect cell's highest level, moved by r²SCAN's step from its k-point to the true top, and the gap of 1.4 eV is HSE06's by our DFT code.", "As the Fermi level rises through the gap, the defect's charge goes from +3 to +2, then +1, then −3. (+3/+2) lies 0.30 eV above the valence-band top and 1.07 eV below the conduction-band bottom. (+2/+1) lies 0.66 eV above the valence-band top and 0.71 eV below the conduction-band bottom. (+1/−3) lies 0.95 eV above the valence-band top and 0.41 eV below the conduction-band bottom. It takes more than one electron at once (negative U), and there the charge 0 lies 0.40 eV higher by a hydrogen-like estimate, −1 lies 0.31 eV higher and −2 lies 0.09 eV higher.", "Counting from the valence-band top, the study from r²SCAN+rVV10's energies, in the same gap, has (+3/+2) at 0.15 eV; (+2/+1) at 0.60 eV; (+1/−3) at 0.85 eV.", "At a charge of −3, its 3 nearest As (at first 3.00 Å away) move about 0.15 Å outwards, and its 3 nearest Se (at first 3.14 Å away) move about 0.15 Å outwards. At a charge of +1, one As atom nearby moves 2.5 Å, into the empty site, and then has 2 As at 2.53 Å. At a charge of +2, with one unpaired electron and 61% of the atoms' spin on one As, one As atom nearby moves 2.6 Å, into the empty site, and then has 2 As at 2.44 Å. At a charge of +3, one As atom nearby moves 3.5 Å, into the empty site, and then has 2 As at 2.46 Å and 1 Se at 2.67 Å.", "At a charge of −1 or above, the vacancy's holes can bond the anions around it in many ways. So further starting structures brought those anions together, or moved one towards the empty site. The most promising new structures, if any, were also relaxed in r²SCAN+rVV10, and count where it finds them clearly lower. A still lower one isn't ruled out. Much of the conduction-band bottom lies on La, whose 4f levels r²SCAN+rVV10 misplaces, so the defect's levels are less sure than usual. That near the valence-band top, and at so high a charge, (+3/+2) may not lie in the gap at all, given the error of the correction for the cell's size.", "At a charge of +3 it has in effect become As on La's site beside a vacancy of As. No barrier to that change was calculated, so a plain vacancy may persist, with other levels. Only the nearest neighbours are listed, so longer bonds may be left out."], "on_the_method": {"known_error": "This sort of defect wasn't checked systematically, but donors' levels deeper than 0.1 eV were 0.3 eV from measured ones on average, and anion vacancies' 0.5 eV."}}, "run_times": {"this_property": ["Our DFT code, r²SCAN single point, 2 runs (4 atoms): 5 s (108 k-points) and 9 s (338 k-points) on 4 vCPUs (AMD EPYC).", "Our DFT code, r²SCAN single point with band energies, 3 runs (4 atoms): from 5 s (108 k-points, bands at 8 k-points) to 11 s (108 k-points, bands at 69 k-points) on 4 vCPUs (AMD EPYC), summing to 24 s.", "Our DFT code, HSE06 single point (4 atoms, 108 k-points): 16 s on 16 vCPUs (AMD EPYC).", "Our DFT code, r²SCAN DFPT Γ-point phonons, permittivity and Born charges with their ground state (4 atoms, 196 k-points, further k-points of its own for the field's response): 23 s on 16 vCPUs (AMD EPYC).", "pydefect, finite-size charge corrections, 44 runs: 2 to 4 s each on 4 vCPUs, summing to 1.9 min.", "Its runs, timed or not, include those on the perfect crystal, and the semilocal search for the defect's structures."]}}